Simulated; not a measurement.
{"formula": "LiNiCoF6", "space_group": "P4_2nm", "property": "relaxed structure and formation energy", "method": {"name": "r²SCAN+U (U = 2.4 eV on Ni and 2.3 eV on Co)", "program": "dft", "known_error": "On oxides and halides with a U in our tests, it missed measured formation enthalpies by 0.03 eV per atom and volumes by 1% on average. Its competing phases and elements may have used any of our builds. Put on one zero, their energies agreed within 0.13 meV per atom in nine of ten, but about one magnetic run in fifty ended in another state."}, "notes": ["A learned potential took the relaxation's first steps, and DFT finished it. No distortion of lower symmetry was looked for, except any that an order of spins or orbitals brings, so the crystal may be unstable against one.", "The hull is built from a list of measured and predicted phases of these elements, in the same method. Most of those were relaxed by a learned potential and then loosely by DFT, which in a few left the potential's cell as it was.", "The energies of the metals with a U, and of O₂, F₂ and Cl₂, each have a shift that is fitted to measured formation enthalpies.", "In our tests on fluorides of Cr and Co, the method favoured the metal's higher valence by about 0.2 eV per metal atom, which bears on the energy above the hull.", "A label such as F1 counts that element's sites, in the structure's order.", "The formation energy is relative to bcc Li, Ni's fitted energy, Co's fitted energy and F₂'s fitted energy.", "Our list of phases has no other structure of this formula, so none was compared.", "The relaxed crystal is itself among the listed phases, one from the Materials Project.", "In our tests on five chlorides and bromides, the gap in r²SCAN with a U was up to 1.5 eV too narrow. We have tested no fluoride, whose gap may be several eV too narrow.", "r²SCAN+U can choose the wrong magnetic order, or give one to a crystal that really has none."], "caution": "Some of these results are doubtful; see the notes after them.", "values": {"formation_energy_eV_per_atom": -2.45, "energy_above_hull_meV_per_atom": 0, "band_gap_eV": 1.91, "gap_is_direct": false, "least_direct_gap_eV": 1.99, "density_g_per_cm3": 4.14, "volume_Å3_per_atom": 10.63, "magnetic_order": "antiferromagnetic", "kind_of_order_is_decided_in_this_method": true, "net_moment_μB_per_formula_unit": 0.0, "dimensions_of_bonding": 3, "is_polar": true, "nearest_neighbours_Å": {"Co–F": 1.88, "Ni–F": 1.97, "Li–F": 1.98}, "neighbours": {"Li": "6 F (2 at 1.98, 2 at 2.00 and 2 at 2.07 Å) [LiF₆ octahedron, angles 79 to 99°]", "Ni": "6 F (2 at 1.97, 2 at 2.01 and 2 at 2.02 Å) [NiF₆ octahedron, angles 78 to 98°]", "Co": "6 F (2 at 1.88 and 4 at 1.94 Å) [CoF₆ octahedron, angles 81 to 98°]", "F1": "1 Co at 1.94 Å, 1 Li at 1.98 Å and 1 Ni at 2.01 Å", "F2": "1 Co at 1.94 Å, 1 Ni at 1.97 Å and 1 Li at 2.00 Å", "F3": "1 Co at 1.88 Å, 1 Ni at 2.02 Å and 1 Li at 2.07 Å"}, "shortest_distances_of_other_pairs_Å": {"Li–Co": 3.0, "Ni–Co": 3.03, "Li–Ni": 3.06}, "lowest_mixture_of_other_formulas": [{"formula": "LiCoF4", "space_group": "P2_1/c", "share_of_atoms": 0.667, "formation_energy_eV_per_atom": -2.517, "structure_is_from": "OQMD"}, {"formula": "NiF2", "space_group": "P4_2/mnm", "share_of_atoms": 0.333, "formation_energy_eV_per_atom": -2.309, "structure_is_from": "the Materials Project"}], "energy_above_that_mixture_meV_per_atom": -2}, "structure": {"cell": {"a": 4.588, "c": 9.087}, "sites": [["Li", "2a", 0, 0, 0], ["Ni", "2a", 0, 0, 0.3365], ["Co", "2a", 0, 0, 0.6698], ["F", "4c", 0.1956, 0.1956, 0.5077], ["F", "4c", 0.1964, 0.1964, 0.8309], ["F", "4c", 0.2099, 0.2099, 0.172]], "relaxed_in": "r²SCAN+U (U = 2.4 eV on Ni and 2.3 eV on Co)", "before_relaxation": {"source": "a calculated one from the Materials Project", "space_group": "P4_2nm", "cell": {"a": 4.703, "c": 9.054}, "sites": [["Li", "2a", 0, 0, 0], ["Ni", "2a", 0, 0, 0.3294], ["Co", "2a", 0, 0, 0.6671], ["F", "4c", 0.1926, 0.1926, 0.5068], ["F", "4c", 0.1949, 0.1949, 0.8245], ["F", "4c", 0.2047, 0.2047, 0.1667]]}}, "notes_on_the_results": {"notes": ["Through its 6 F, Li shares edges with 1 Ni and 1 Co, and corners with 4 Ni and 4 Co. Through its 6 F, Ni shares edges with 1 Li and 1 Co, and corners with 4 Li and 4 Co. Through its 6 F, Co shares edges with 1 Li and 1 Ni, and corners with 4 Li and 4 Ni.", "Occupations of the d shells' natural orbitals, out of 1 for each spin, with U = 2.3 eV on Co and 2.4 eV on Ni: Ni, majority 1.00 × 3, 0.99 × 2 and minority 1.00 × 3, 0.11, 0.10; Co, majority 1.00 × 3, 0.99 × 2 and minority 1.00, 0.30, 0.19, 0.12, 0.11.", "The electrons with a U may settle in several states, and this is the lowest that a search found in this cell.", "The band gap is indirect, from Γ to A. The least direct gap lies at A."]}, "run_times": {"relaxation_and_ground_state": ["The learned potential PET-OMat, first guess at the structure, which DFT may not use (18 atoms): 9 s on 4 vCPUs (AMD EPYC).", "r²SCAN+U single point, 25 runs: from 8 s (18 atoms, 36 k-points, spin-polarised, light settings) to 49 s (36 atoms, 32 k-points, spin-polarised, light settings) on 4 vCPUs, summing to 10 min.", "r²SCAN+U search for the lowest filling of the orbitals, 3 runs (18 atoms, 18 k-points, spin-polarised, light settings): 40 s to 13 min each on 4 vCPUs (Intel Xeon), summing to 15 min.", "r²SCAN+U relaxation, 4 runs (18 atoms, spin-polarised): from 25 s (75 k-points, 5 steps) to 37 s (100 k-points, 6 steps) on 4 vCPUs (Intel Xeon), summing to 2.1 min.", "r²SCAN+U single point with band energies (18 atoms, 192 k-points, bands at 88 k-points, spin-polarised): 32 s on 16 vCPUs (AMD EPYC).", "r²SCAN+U single point with band energies (18 atoms, 192 k-points, bands at 33 k-points, spin-polarised): 51 s on 4 vCPUs (Intel Xeon 6975P-C).", "Together these used 2.0 vCPU-hours."]}}